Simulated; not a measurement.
{"material": "amorphous Si₅₆Ca₄₄ oxynitride with 18% N", "nominal_atomic_percent": {"Ca": 18.1, "N": 10.6, "O": 48.27, "Si": 23.03}, "how_its_cells_were_made": "The learned potential PET-MAD-S 1.6 cooled 6 melts of about 97 atoms (starting temperature 3700 to 4200 K) at 82 to 92 K/ps, with its pressure corrected to DFT's, to 45% of their starting temperature, and then to 300 K in a few ps. VASP, in r²SCAN+rVV10 without spin, then relaxed each glass's atoms and volume at 0 K. Springs kept the hot anions from pairing. So fast a quench leaves more disorder than a real glass has, and the composition may really crystallise or unmix.", "cells": 6, "density": {"method": "The volume that VASP's r²SCAN+rVV10 gave after the learned potential's quench.", "known_error": "It was 4% from the measured density (root mean square) in 45 oxide glasses and dense films.", "g_per_cm3": 2.85}, "thermal_conductivity": {"method": "Calculated by the harmonic theory of Allen and Feldman, in r²SCAN+rVV10 without spin, by our plane-wave PAW DFT code. That relaxed each cell's atoms again at its volume, to 0.003 eV/Å, and found its force constants by perturbation theory, at 500 eV and Γ. They were interpolated to 4×4×4 wavevectors, with the long-ranged forces of the Born charges. A mode's diffusivity sums its couplings to the others by the heat flux, and we gave that sum's delta function a Gaussian's standard deviation of 1.3 to 1.4 meV, which is four spacings of the lower half of the modes. The modes have Bose–Einstein statistics, and the structure is frozen at every temperature. Anharmonicity, the long free paths of sound waves, any electrons' heat and a film's interfaces are left out.", "known_error": "It usually reads low, and it failed its check on films. For about 55 bulk oxide glasses at room temperature, it gave a median 0.8 of the measured value, and 0.65 to 1.1 for eight in ten. About a quarter of those were measured as diffusivities, which we multiplied by our own heat capacities. For 19 oxide and nitride films the median was 0.8 too, but that range was 0.5 to 1.6, and it predicted the changes between one laboratory's films no better than assuming none. In–Zn and In–Ga–Zn oxides read 0.45 to 0.75, and no oxide of Hf or Zr could be checked. Other temperatures are nearly unchecked, and the cold values can be much lower still, as Si₃N₄'s was at 100 K.", "numerical_tests": "In tests on three to fourteen oxide cells each, other k-points, a higher cutoff or HSE06 moved the value at 300 K by under 2%. Twice the atoms moved Al₂O₃'s by 2%, and SiO₂'s by −1 ± 8%. VASP's force constants, with our own sum, agreed within 3% in two cells.", "cautions": ["Some of these results are doubtful; see the notes after them."], "at_300_k_w_per_m_k": 0.866, "its_standard_error_over_the_cells": 0.01, "by_cell_at_300_k_w_per_m_k": {"1": 0.874, "2": 0.859, "3": 0.892, "4": 0.901, "5": 0.823, "6": 0.844}, "thermal_diffusivity_at_300_k_mm2_per_s": 0.42, "by_temperature_w_per_m_k": {"100 K": 0.463, "150 K": 0.631, "200 K": 0.739, "250 K": 0.812, "300 K": 0.866, "400 K": 0.936, "500 K": 0.978, "600 K": 1.0}, "notes_on_the_results": {"cautions": ["In cell 5, some interpolated modes away from Γ are imaginary, and are left out."]}}, "minimum_thermal_conductivity": {"method": "Cahill and Pohl's formula, for comparison, with the speeds of sound from Voigt's averages of VASP's r²SCAN+rVV10 elastic constants. For those a learned potential proposed how the ions follow a strain.", "known_error": "For about 75 oxides and nitrides, the value at 300 K was a median 1.0 times the measured one, and 0.7 to 1.6 for eight in ten. Such cells' Young's moduli average about a fifth under the measured ones, so the speeds are probably a tenth low.", "longitudinal_and_transverse_speeds_km_per_s": [6.37, 3.36], "at_300_k_w_per_m_k": 1.1, "at_high_temperature_w_per_m_k": 1.3}, "thermodynamics": {"method": "Our harmonic sums over the same r²SCAN+rVV10 modes of our DFT code, at constant volume.", "known_error": "They weren't checked against measurements. They leave out anharmonicity, expansion, the glass transition and the configurational entropy.", "heat_capacity_j_per_g_k": {"100 K": 0.276, "150 K": 0.429, "200 K": 0.55, "250 K": 0.645, "300 K": 0.722, "400 K": 0.832, "500 K": 0.903, "600 K": 0.949}, "vibrational_entropy_at_300_k_j_per_k_and_mole_of_atoms": 16.3, "zero_point_energy_mev_per_atom": 88.3}, "vibrations": {"method": "Our sums over the same harmonic r²SCAN+rVV10 modes and Allen–Feldman diffusivities of our DFT code, with the cells pooled. A participation ratio is 1 where all atoms share a mode's energy equally.", "known_error": "They weren't checked against measurements. In four cells of various glasses, VASP's wavenumbers agreed within about 5 cm⁻¹ (root mean square). So small a cell describes the lowest band poorly, and overstates a localised mode's participation ratio.", "columns": ["per cent of the modes", "their mean diffusivity in mm²/s", "per cent of the conductivity at 300 K", "their mean participation ratio at Γ", "per cent of the infrared intensity at Γ, by the Born charges of every cell"], "by_wavenumber_per_cm": {"0 to 100": [5.5, 0.9, 17.7, 0.34, 0.8], "100 to 200": [15.8, 0.599, 32.5, 0.36, 3.8], "200 to 300": [16.5, 0.445, 23.5, 0.41, 7.7], "300 to 400": [12.9, 0.299, 11.1, 0.43, 6.4], "400 to 500": [11.8, 0.267, 7.8, 0.4, 10.8], "500 to 600": [7.5, 0.211, 3.4, 0.34, 4.9], "600 to 700": [4.6, 0.115, 0.9, 0.23, 3.5], "700 to 800": [4.1, 0.115, 0.7, 0.19, 6.1], "800 to 900": [5.2, 0.098, 0.5, 0.13, 14.8], "900 to 1000": [8.4, 0.178, 1.2, 0.19, 23.5], "1000 to 1100": [5.7, 0.207, 0.7, 0.14, 12.6], "1100 to 1200": [1.6, 0.143, 0.1, 0.05, 3.8], "1200 to 1300": [0.4, 0.041, 0.0, 0.02, 1.1], "1300 to 1400": [0.1, 0.033, 0.0, 0.02, 0.3]}}, "dielectric_response": {"method": "Perturbation theory in r²SCAN+rVV10 by our DFT code, on a shifted 2×2×2 mesh, with the ions' part from the harmonic modes at Γ. One soft mode can dominate that part in a cell, so these are medians over every cell.", "known_error": "These weren't themselves checked against measurements. In 356 oxide cells both constants were a median 2% above those of a method in VASP, whose static constant erred by about 25% against measured oxides. That one was 1.6 to 1.8 times too high for five of nine films with much La or Zr, and only 0.4 to 0.6 of the four highest measured constants, those of Nb₂O₅, SrTa₂O₆, LaLuO₃ and a bismuth borate.", "electronic_dielectric_constant": 2.92, "static_dielectric_constant": 9.45, "mean_born_charges_e": {"Ca": 2.37, "N": -2.16, "O": -1.87, "Si": 3.04}}, "run_times": ["r²SCAN+rVV10 relaxation, perturbation theory with a field and Allen–Feldman sums in our DFT code, 6 runs (95 to 102 atoms): 387 to 591 s each on 16 vCPUs (AMD EPYC)."]}